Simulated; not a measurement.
{"formula": "RbPbPS4", "space_group": "Pnma", "property": "spin–orbit splittings at the band edges", "method": {"name": "r²SCAN with spin–orbit coupling", "program": "dft", "known_error": "In our tests on 11 semiconductors with no atom heavier than tellurium, r²SCAN's split-off energies were typically 5% under the measured ones (in Carrier and Wei, arXiv:cond-mat/0403409), while its gaps are usually too narrow, and its spin splittings have had only one test against measurement (Sakano et al., arXiv:1205.3005)."}, "notes": ["The bands, and so the gap, were made self-consistent with spin–orbit coupling, with no atom moved.", "The crystal has an inversion, which with time reversal keeps every level twofold, so no band's spins are split.", "Coordinates of k are in the reciprocal axes of the conventional cell.", "The remaining notes are on the crystal's structure and ground state.", "A measured crystal that otherwise matches it is reported with a distortion to a lower symmetry, which the calculated one lacks.", "The gap in r²SCAN+rVV10 is typically 20 to 30% too narrow, by our tests.", "With spin–orbit coupling a gap in r²SCAN+rVV10 is usually too narrow, so it needn't be nearer the real one than the gap without."], "values": {"r²SCAN_gap_without_the_coupling_eV": 2.75, "r²SCAN_gap_with_the_coupling_eV": 2.54, "valence_top_at": "near k = (0, 0.29, 0.5)", "conduction_bottom_at": "near k = (0.06, 0, 0.48)", "valence_spin_splitting_meV": 0, "valence_spin_splitting_coefficient_α_eV_Å": 0, "conduction_spin_splitting_meV": 0, "conduction_spin_splitting_coefficient_α_eV_Å": 0}, "structure": {"cell": {"a": 17.125, "b": 6.675, "c": 6.47}, "sites": [["Rb", "4c", 0.2092, 0.25, 0.0036], ["Pb", "4c", 0.4799, 0.25, 0.7859], ["P", "4c", 0.4038, 0.25, 0.2797], ["S", "4c", 0.0211, 0.25, 0.1503], ["S", "4c", 0.3358, 0.25, 0.5377], ["S", "8d", 0.1195, 0.5037, 0.6021]], "relaxed_in": "r²SCAN+rVV10", "starting_structure": "a calculated one from the Materials Project"}, "ground_state": {"method": "r²SCAN+rVV10", "program": "dft", "energy_above_hull_meV_per_atom": 0, "magnetic_order": "none"}, "notes_on_the_results": {"notes": ["Without the coupling, neither edge is a threefold level that lies clear of the other bands, so no split-off energy is given."]}, "run_times": {"this_property": ["r²SCAN single point (28 atoms, 18 k-points): 21 s on 4 vCPUs (AMD EPYC).", "r²SCAN single point (28 atoms, 60 k-points): 11 s on 16 vCPUs (AMD EPYC).", "r²SCAN single point with band energies, 3 runs (28 atoms, 18 k-points): from 10 s (bands at 17 k-points) to 20 s (bands at 36 k-points) on 16 vCPUs (AMD EPYC), summing to 48 s.", "r²SCAN+SOC single point with band energies (28 atoms, 18 k-points, with a search for the band edges over many further k-points): 32 s on 16 vCPUs (AMD EPYC).", "Together these used 26 vCPU-minutes."]}}